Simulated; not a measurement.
{"formula": "Pb2OF2", "space_group": "P4_2/nmc", "property": "Seebeck coefficient against doping and temperature", "of": {"carriers": "holes"}, "method": {"name": "Boltzmann equation at a constant relaxation time, on r²SCAN's bands with spin–orbit coupling", "program": "The DFT code and BoltzTraP2 26.3.1", "known_error": "In our only tests with gaps over 1 eV in r²SCAN, on three oxides and TiCoSb, whose gaps reach 2.2 eV, it fell short of all 14 measured coefficients, typically by a third. Our checks add no k-points between the lines that a note describes, so a value can occasionally be off by several times what they show, above all where many bands cross near an edge, as in a supercell."}, "notes": ["Each mass is that of one parabolic band with as many holes and the same conductivity or Seebeck coefficient.", "The values without an axis are for grains of all orientations side by side.", "While one sign of carrier conducts, the coefficient depends on how the relaxation time changes with energy, and not on its length. The second set of values has scattering in proportion to the density of states, which in doped crystals missed measurements by more, nearly always falling short, and sometimes had the wrong sign.", "Doping only moves the Fermi level in the static crystal's bands, which is crude at 10²¹ per cm³. Phonon drag and polarons are left out, and whether the crystal can be so doped or so heated isn't calculated.", "The remaining notes are on the crystal's structure and ground state.", "The gap in r²SCAN is typically 20 to 30% too narrow, by our tests.", "With spin–orbit coupling a gap in r²SCAN is usually too narrow, so it needn't be nearer the real one than the gap without."], "caution": "Some of these results are doubtful; see the notes after them.", "structure": {"origin_choice": 2, "cell": {"a": 8.199, "c": 5.726}, "sites": [["Pb", "8g", 0.25, 0.0263, 0.0575], ["O", "4d", 0.25, 0.25, 0.3362], ["F", "8f", 0.5387, 0.4613, 0.25]], "relaxed_in": "r²SCAN", "starting_structure": "a measured one from the Crystallography Open Database"}, "values": {"net_doping_per_cm3": [1e+18, 1e+19, 1e+20, 1e+21], "seebeck_coefficient_microvolt_per_K": {"300 K": [756, 558, 361, 175], "600 K": [818, 619, 421, 223], "900 K": [846, 648, 450, 251]}, "seebeck_coefficient_with_scattering_by_density_of_states_microvolt_per_K": {"300 K": [688, 490, 295, 131], "600 K": [810, 612, 415, 228], "900 K": [856, 657, 459, 264]}, "seebeck_coefficient_by_axis_microvolt_per_K": {"a": {"300 K": [755, 557, 360, 174], "600 K": [818, 620, 422, 224], "900 K": [848, 650, 451, 253]}, "c": {"300 K": [763, 564, 367, 178], "600 K": [814, 616, 417, 217], "900 K": [836, 637, 439, 238]}}, "conductivity_over_relaxation_time_1e18_per_ohm_m_s": {"300 K": [0.0059, 0.059, 0.58, 5.1], "600 K": [0.0041, 0.041, 0.4, 3.8], "900 K": [0.0033, 0.033, 0.33, 3.2]}, "conductivity_over_relaxation_time_by_axis_1e18_per_ohm_m_s": {"a": {"300 K": [0.0076, 0.076, 0.75, 6.6], "600 K": [0.0053, 0.053, 0.52, 4.9], "900 K": [0.0043, 0.043, 0.43, 4.2]}, "c": {"300 K": [0.0024, 0.024, 0.23, 2.1], "600 K": [0.0017, 0.017, 0.17, 1.6], "900 K": [0.0013, 0.013, 0.13, 1.2]}}, "fermi_level_below_the_valence_band_top_eV": {"300 K": [-0.16, -0.1, -0.04, 0.02], "600 K": [-0.39, -0.27, -0.15, -0.02], "900 K": [-0.63, -0.45, -0.27, -0.08]}, "conductivity_mass_in_electron_masses": {"300 K": [4.8, 4.8, 4.9, 5.5], "600 K": [6.9, 7.0, 7.0, 7.4], "900 K": [8.4, 8.4, 8.5, 8.8]}, "seebeck_mass_in_electron_masses": {"300 K": [7.6, 7.7, 7.7, 7.7], "600 K": [6.2, 6.2, 6.1, 5.8], "900 K": [5.1, 5.1, 5.1, 4.9]}, "highest_power_factor_over_relaxation_time_1e10_W_per_m_K2_s": {"300 K": 16, "600 K": 19, "900 K": 20}, "doping_at_that_power_factor_per_cm3": {"300 K": 1e+21, "600 K": 1e+21, "900 K": 1e+21}, "seebeck_coefficient_at_that_power_factor_microvolt_per_K": {"300 K": 175, "600 K": 223, "900 K": 251}, "gap_of_these_bands_eV": 3.15}, "ground_state": {"method": "r²SCAN", "program": "dft", "energy_above_hull_meV_per_atom": 0, "magnetic_order": "none"}, "notes_on_the_results": {"notes": ["The bands have a gap of 3.15 eV, against a gap of 3.30 eV without spin–orbit coupling.", "Within 0.3 eV of their top, the valence bands have maxima at M (one valley, shared by 2 bands), at Z (one valley, 0.04 eV lower), at Z (one valley, 0.06 eV lower), at a point near k = (0.31, 0, 0.5) (4 valleys, 0.19 eV lower) and further off at other points. Here k is in the reciprocal axes of the conventional cell. Valleys with a barrier of under 15 meV between them count as one. Where two bands cross, the interpolation can make the crossing look like a valley.", "The sums count the calculated bands' states within 1.2 eV of the band edges, with BoltzTraP2's limit on the Fermi function's argument (fd._FD_XMAX) set to 60. For the second set, our script finds the mean squared velocity at each energy in bins of 0.005 meV, on up to eight randomly shifted k-meshes.", "BoltzTraP2 interpolated the bands from 354 k-points that symmetry leaves distinct, and misses further points near the edges by about 2 meV. The crystal's lattice planes lie up to 8.2 Å apart, so each k-point near a band edge was put on a line of 20 across the zone, at right angles to those planes. As a check, the sums were repeated with lines of half as many, with other random shifts. That changes the given tables of Seebeck coefficients and conductivities by 2% or less, with a coefficient's size taken as at least 86 μV/K and at most 500.", "The highest power factor is sought among the dopings of 10¹⁷ to 10²¹ per cm³ that give the coefficient the carriers' own sign, and leave the Fermi level within 0.5 eV of the gap. At 300, 600 and 900 K it is still rising at one of those limits.", "The remaining notes are on the crystal's structure and ground state.", "Learned potentials relaxed some other structures of this formula and put them higher, and DFT didn't calculate them, so one may still be lower."]}, "run_times": {"this_property": ["r²SCAN+SOC single point with band energies, 2 runs (20 atoms, 24 k-points): 22 s (bands at 24 k-points) and 34 s (bands at 96 k-points) on 16 vCPUs.", "r²SCAN+SOC single point with band energies, 2 runs (20 atoms, 24 k-points, bands at 138 k-points): 93 s to 2.8 min each on 16 vCPUs (Intel Xeon).", "BoltzTraP2, band interpolation and Boltzmann transport, 2 runs (20 atoms, 14 bands): 16 s (354 irreducible k-points) and 18 s (154 irreducible k-points) on 4 vCPUs (AMD EPYC).", "BoltzTraP2, band interpolation and search for valleys (20 atoms, 14 bands, 84 irreducible k-points): 2 s on 4 vCPUs (Intel Xeon).", "Together these used 86 vCPU-minutes."]}}